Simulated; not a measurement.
{"material": "amorphous Hf₀.₉Al₀.₁O₁.₉₅ on monolayer WSe₂", "family": "amorphous insulators on monolayer channels", "design": {"channel": "WSe2", "host": "Hf", "guest": "Al", "share": 0.1, "nitrogen": 0}, "what": "one cell of amorphous Hf₀.₉Al₀.₁O₁.₉₅", "formula": "Al4Hf31O68", "method": "Quenched from the melt with the learned potential PET-MAD, which also gave the vibrations, and relaxed with its cell in r²SCAN (our DFT code). The gap with vibrations is from one snapshot, so its difference from the gap at rest is noisy. A gap is at Γ. It passes over one filled level for every 20 anions, and up to as many empty ones that are spread over fewer than ten atoms. The optical permittivity is from r²SCAN in VASP.", "check_against_measurements": {"summary": "This method failed its check, against 20 barriers for holes by photoemission on MoS₂ and WS₂ of one or more layers. A change of insulator was 1.31 eV off (root mean square), where 0.5 was allowed and predicting no change gives 1.28. The values were 1.0 eV off, and the worst, one each of TiO₂ and ZnO, 2.5 eV. Three changes of channel on silica were 0.95 eV off, against 0.57. Six conduction edges by internal photoemission were from 0.4 eV too low to 1.4 eV too high. These figures are from before hydrogen was tethered to the anions in the melt. The channel's gap, which the barrier for electrons subtracts, is unchecked, as are the density, the permittivity and the bonds.", "properties": {}}, "caveats": ["By our own rule, a cell is partly crystallised if its cations' strongest Bragg peak is over half a perfect crystal's. Glassy ones have 0.15 to 0.4 of it, and some lie between.", "The hybrid's gaps of these glasses can miss those of real films by about 2 eV either way. Silica's is 9.9 eV against a measured 8.9 (Afanas'ev and Stesmans, 2000)."], "quench_ps": 13.8, "partly_crystallised": false, "density_g_cm3": 7.915, "optical_permittivity_zz": 3.779, "gap_ev": {"r2scan": 4.652, "hse06": 5.725, "dielectric_dependent_pbe0": 6.618, "dielectric_dependent_pbe0_with_vibrations": 5.947}, "cations": {"Al": {"anions_around": 4.25, "median_bond_angstrom": 1.786}, "Hf": {"anions_around": 6.194, "median_bond_angstrom": 2.095}}, "largest_force_left_ev_angstrom": 0.064, "structure_from_learned_potential": {"lattice_angstrom": [[11.224, 0.0, 0.0], [0.0, 11.224, 0.0], [0.0, 0.0, 11.224]], "sites_fractional": [["O", 0.2688, 0.4002, 0.9009], ["O", 0.7388, 0.2907, 0.972], ["O", 0.0876, 0.5053, 0.735], ["Hf", 0.8318, 0.3313, 0.8053], ["O", 0.6842, 0.0839, 0.5893], ["O", 0.3375, 0.892, 0.3823], ["Hf", 0.9201, 0.9729, 0.0434], ["O", 0.5476, 0.5916, 0.6442], ["O", 0.6887, 0.5791, 0.9982], ["Hf", 0.8946, 0.6588, 0.4109], ["O", 0.723, 0.461, 0.7514], ["O", 0.1309, 0.458, 0.3269], ["O", 0.725, 0.081, 0.1046], ["Al", 0.5737, 0.1901, 0.5737], ["O", 0.4378, 0.4891, 0.4243], ["Hf", 0.9589, 0.1324, 0.3609], ["O", 0.9999, 0.6693, 0.5497], ["Hf", 0.821, 0.0134, 0.7135], ["O", 0.1283, 0.739, 0.8434], ["Hf", 0.6276, 0.0989, 0.2587], ["Hf", 0.0897, 0.8889, 0.2654], ["O", 0.2433, 0.3973, 0.5877], ["Hf", 0.64, 0.4029, 0.0842], ["O", 0.1673, 0.7354, 0.3003], ["O", 0.1003, 0.0191, 0.4023], ["Hf", 0.9156, 0.2848, 0.0702], ["O", 0.086, 0.2824, 0.0069], ["O", 0.07, 0.5512, 0.0477], ["O", 0.8955, 0.4751, 0.4336], ["O", 0.518, 0.2122, 0.9674], ["Hf", 0.1451, 0.5844, 0.2146], ["O", 0.6032, 0.2776, 0.2145], ["Hf", 0.7298, 0.7739, 0.9558], ["O", 0.5408, 0.507, 0.2012], ["Hf", 0.4603, 0.8202, 0.8853], ["O", 0.5095, 0.7479, 0.4757], ["O", 0.3072, 0.9163, 0.8607], ["Hf", 0.4076, 0.3042, 0.8614], ["Al", 0.7605, 0.0053, 0.4762], ["O", 0.2246, 0.9425, 0.159], ["Al", 0.9992, 0.3875, 0.3561], ["Hf", 0.6227, 0.7565, 0.6163], ["Hf", 0.3899, 0.0411, 0.7528], ["Hf", 0.1022, 0.014, 0.5853], ["O", 0.032, 0.2703, 0.4599], ["Hf", 0.0802, 0.3382, 0.6238], ["O", 0.4927, 0.0118, 0.1931], ["O", 0.7938, 0.8513, 0.1128], ["Hf", 0.5744, 0.5471, 0.821], ["Hf", 0.3821, 0.8814, 0.2134], ["Hf", 0.8878, 0.5738, 0.0689], ["Hf", 0.3385, 0.8362, 0.5452], ["O", 0.2968, 0.5506, 0.13], ["O", 0.5324, 0.1787, 0.4162], ["O", 0.2904, 0.6584, 0.6079], ["O", 0.953, 0.6107, 0.2365], ["O", 0.8839, 0.6964, 0.944], ["O", 0.881, 0.353, 0.6304], ["O", 0.6352, 0.7351, 0.802], ["O", 0.9126, 0.4302, 0.9438], ["O", 0.7905, 0.9411, 0.8861], ["O", 0.5065, 0.444, 0.965], ["O", 0.478, 0.188, 0.7006], ["O", 0.9671, 0.035, 0.2042], ["O", 0.4564, 0.4245, 0.7402], ["O", 0.0343, 0.8302, 0.0963], ["Hf", 0.098, 0.1469, 0.861], ["O", 0.8088, 0.4261, 0.1452], ["O", 0.688, 0.9386, 0.3489], ["O", 0.7272, 0.6976, 0.3057], ["O", 0.6149, 0.3397, 0.548], ["O", 0.9171, 0.1394, 0.9644], ["O", 0.0173, 0.2997, 0.7967], ["O", 0.961, 0.2782, 0.2459], ["O", 0.7553, 0.1655, 0.787], ["O", 0.1563, 0.8436, 0.5973], ["O", 0.3402, 0.7806, 0.0436], ["O", 0.0877, 0.9965, 0.9571], ["O", 0.9131, 0.0386, 0.5325], ["O", 0.7826, 0.1336, 0.3687], ["O", 0.2994, 0.0088, 0.6028], ["Hf", 0.7527, 0.4596, 0.5576], ["Hf", 0.1035, 0.4419, 0.908], ["O", 0.9968, 0.0218, 0.7441], ["O", 0.7561, 0.8811, 0.6014], ["O", 0.5413, 0.992, 0.8615], ["O", 0.1374, 0.1735, 0.6645], ["Hf", 0.6587, 0.1142, 0.9414], ["O", 0.4655, 0.7187, 0.2311], ["Hf", 0.1201, 0.6768, 0.6772], ["Hf", 0.5674, 0.6305, 0.3466], ["Hf", 0.549, 0.3571, 0.3699], ["Al", 0.7776, 0.8394, 0.2663], ["O", 0.7531, 0.6426, 0.539], ["O", 0.6725, 0.4781, 0.3884], ["O", 0.9176, 0.8328, 0.3426], ["O", 0.2847, 0.1582, 0.8486], ["Hf", 0.3813, 0.5034, 0.5938], ["O", 0.4654, 0.8582, 0.6818], ["O", 0.4314, 0.6431, 0.8837], ["Hf", 0.1787, 0.8431, 0.9777], ["Hf", 0.4421, 0.6161, 0.0749], ["O", 0.5643, 0.7913, 0.0261]]}, "structure_after_r2scan": {"lattice_angstrom": [[11.087, -0.017, 0.094], [-0.017, 11.56, -0.191], [0.094, -0.191, 11.02]], "sites_fractional": [["O", 0.263, 0.3913, 0.8814], ["O", 0.7418, 0.289, 0.9676], ["O", 0.0871, 0.5096, 0.7319], ["Hf", 0.8338, 0.3288, 0.7979], ["O", 0.6741, 0.0736, 0.592], ["O", 0.3393, 0.8807, 0.3834], ["Hf", 0.9207, 0.982, 0.0481], ["O", 0.5553, 0.5886, 0.6429], ["O", 0.6753, 0.5791, 0.9961], ["Hf", 0.8941, 0.6606, 0.4091], ["O", 0.7276, 0.459, 0.7512], ["O", 0.1263, 0.4579, 0.3078], ["O", 0.7277, 0.087, 0.1049], ["Al", 0.5773, 0.1884, 0.5755], ["O", 0.4384, 0.4867, 0.4286], ["Hf", 0.9588, 0.1341, 0.3683], ["O", 0.9979, 0.6767, 0.5501], ["Hf", 0.8262, 0.0112, 0.7112], ["O", 0.1251, 0.7504, 0.8448], ["Hf", 0.6246, 0.0978, 0.2641], ["Hf", 0.0853, 0.8885, 0.27], ["O", 0.2518, 0.3959, 0.5863], ["Hf", 0.624, 0.3878, 0.0809], ["O", 0.1522, 0.7343, 0.2998], ["O", 0.1019, 0.0208, 0.406], ["Hf", 0.9099, 0.2895, 0.0715], ["O", 0.0833, 0.2917, 0.0094], ["O", 0.0612, 0.5578, 0.0384], ["O", 0.9014, 0.4802, 0.4326], ["O", 0.5252, 0.2273, 0.976], ["Hf", 0.137, 0.5871, 0.2054], ["O", 0.5996, 0.2731, 0.2182], ["Hf", 0.7334, 0.7851, 0.9549], ["O", 0.5335, 0.5009, 0.1986], ["Hf", 0.4614, 0.8177, 0.8856], ["O", 0.507, 0.7382, 0.4787], ["O", 0.3131, 0.9209, 0.8669], ["Hf", 0.4115, 0.3055, 0.8561], ["Al", 0.7577, 0.0001, 0.4763], ["O", 0.2276, 0.9358, 0.1649], ["Al", 0.0002, 0.3855, 0.3531], ["Hf", 0.6266, 0.7536, 0.6165], ["Hf", 0.3974, 0.0401, 0.7608], ["Hf", 0.1141, 0.0132, 0.589], ["O", 0.0426, 0.2747, 0.4537], ["Hf", 0.0897, 0.3342, 0.6216], ["O", 0.493, 0.0082, 0.1942], ["O", 0.7918, 0.8608, 0.1152], ["Hf", 0.58, 0.5471, 0.8224], ["Hf", 0.3884, 0.8748, 0.211], ["Hf", 0.8718, 0.5699, 0.0633], ["Hf", 0.341, 0.8301, 0.5487], ["O", 0.2917, 0.5549, 0.1173], ["O", 0.5276, 0.1783, 0.4194], ["O", 0.2894, 0.6588, 0.6122], ["O", 0.9435, 0.6118, 0.2295], ["O", 0.8752, 0.6906, 0.9412], ["O", 0.8863, 0.3527, 0.6232], ["O", 0.639, 0.7365, 0.8014], ["O", 0.9082, 0.4298, 0.9396], ["O", 0.7986, 0.9418, 0.886], ["O", 0.4979, 0.4456, 0.9611], ["O", 0.4818, 0.19, 0.7078], ["O", 0.9688, 0.0363, 0.213], ["O", 0.4631, 0.4235, 0.7363], ["O", 0.0293, 0.8403, 0.0948], ["Hf", 0.1016, 0.1532, 0.8684], ["O", 0.7938, 0.426, 0.142], ["O", 0.6808, 0.9379, 0.3482], ["O", 0.7221, 0.6967, 0.3048], ["O", 0.6291, 0.331, 0.5467], ["O", 0.9201, 0.1424, 0.9689], ["O", 0.0195, 0.2993, 0.7944], ["O", 0.9465, 0.2759, 0.2494], ["O", 0.7631, 0.1624, 0.7833], ["O", 0.1578, 0.8431, 0.5998], ["O", 0.3397, 0.7788, 0.041], ["O", 0.0934, 0.0067, 0.9625], ["O", 0.9112, 0.0407, 0.5351], ["O", 0.78, 0.1274, 0.374], ["O", 0.3068, 0.0024, 0.6089], ["Hf", 0.7573, 0.4618, 0.5564], ["Hf", 0.1, 0.4442, 0.903], ["O", 0.0039, 0.0264, 0.7458], ["O", 0.7579, 0.879, 0.5976], ["O", 0.5465, 0.9965, 0.8663], ["O", 0.1465, 0.1751, 0.6604], ["Hf", 0.662, 0.1195, 0.942], ["O", 0.4662, 0.7126, 0.2308], ["Hf", 0.1165, 0.6799, 0.6795], ["Hf", 0.5637, 0.6213, 0.3449], ["Hf", 0.5489, 0.3534, 0.3771], ["Al", 0.7713, 0.8357, 0.2683], ["O", 0.7558, 0.6413, 0.5389], ["O", 0.6716, 0.4756, 0.3892], ["O", 0.9113, 0.8326, 0.346], ["O", 0.2903, 0.1555, 0.8564], ["Hf", 0.3827, 0.5084, 0.6003], ["O", 0.4692, 0.8535, 0.6865], ["O", 0.4336, 0.6445, 0.8789], ["Hf", 0.1798, 0.8536, 0.9812], ["Hf", 0.444, 0.6143, 0.0707], ["O", 0.5645, 0.7964, 0.0286]]}, "run_times": ["r²SCAN and HSE06 on the channel in our DFT code, 2 runs (3 to 12 atoms): 24 to 45 s each on 16 vCPUs (AMD EPYC, Intel Xeon).", "melt, quench and vibrations of the glass with PET-MAD, 6 runs (103 atoms): 2,058 to 2,235 s each on 4 vCPUs (AMD EPYC).", "r²SCAN relaxation of the glass in our DFT code, 6 runs (103 atoms): 117 to 565 s each on 16 vCPUs (AMD EPYC, Intel Xeon).", "levels of the glass in our DFT code, once with HSE06 and twice with dielectric-dependent PBE0, 6 runs (103 atoms): 446 to 1,844 s each on 16 vCPUs (AMD EPYC, Intel Xeon).", "melt and quench of the film with PET-MAD, 16 runs (130 atoms): 1,021 to 3,167 s each on 4 vCPUs (AMD EPYC, Intel Xeon).", "relaxation of the sheet on the film with PET-MAD and D3, 16 runs (166 atoms): 396 to 770 s each on 4 vCPUs (AMD EPYC, Intel Xeon).", "r²SCAN+rVV10 relaxation of the stack in our DFT code, 16 runs (166 atoms): 118 to 363 s each on 16 vCPUs (AMD EPYC, Intel Xeon)."]}